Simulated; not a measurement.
{"molecule": "InH(NH2)2", "what": "The cross section and rate for the ionisation of diamidohydridoindium by electrons, with its polarisability, in the gas", "formula": "H5InN2", "ligands": {"NH2": "amido"}, "about": "Each species is calculated as one molecule in vacuum, in its lowest form found. Molecules are chosen to fill series, and some have never been made.", "series": ["The ions of MH(NH2)2, in the gas", "The ions of In(NH2)2X, in the gas", "The ions of InHX2, in the gas", "The ions of InH₃₋ₙ(NH2)ₙ, in the gas", "The ions of InH(NH2)ₙ, in the gas"], "method": {"structure": "The lowest form found of the neutral, a singlet, from starts that the learned potential OrbMol-v2 proposed. It was relaxed in ωB97X-D3(BJ), in PySCF.", "cross_section": "The binary-encounter-Bethe (BEB) model of Kim and Rudd (Phys. Rev. A 50, 3954), a formula with no fitted constant, on the binding and kinetic energies of Hartree–Fock orbitals from PySCF 2.15.1. Those are in def2-TZVP. The level with the largest share (100%) of the orbital that ωB97X-D3(BJ)'s ion lacks is moved to ωB97M-V's vertical ionisation energy, as is any that lies above that, and the others keep Hartree–Fock's energies, which are often too deep. The rates depend strongly on those levels, so they're rougher than the peak. It's the total over all the ions that a collision gives, but leaves out excitation followed by autoionisation. Orbitals of like energies are listed together. Atoms beyond Ne have that basis uncontracted, and SBKJC core potentials, after Huo and Kim (Chem. Phys. Lett. 319, 576). Ionisation from those cores is left out.", "on_G₀W₀'s_levels": "The same sum, on ωB97X-D3(BJ)'s orbitals in that basis, with their binding energies from PySCF's G₀W₀ (density-fitted, by analytic continuation), and with no level moved. Each estimates a band of the photoelectron spectrum, without spin–orbit coupling, though beyond about 20 eV a real band often breaks up into satellites. Levels that DFT puts deeper than 40 eV only keep DFT's energies, and are marked so. A level's make-up is Löwdin's, in the free atoms' orbitals.", "dipole_and_polarisability": "ωB97M-V without its VV10 term, in PySCF, with all electrons in x2c-TZVPPall and diffuse functions. The polarisability is the electronic part alone, from the dipole in small static fields."}, "checks_against_measurements": ["On 13 measured peak cross sections of main-group molecules (etchants, CO2 and halides of Si, Ga, Ge and Sn), BEB on Hartree–Fock's levels is off by a mean of 1.54 Å² (20.6%), and it misses the limits that were set beforehand (20% in values, 50% in their differences, and 85% of those with the right sign). Its mean signed error is -9.8%, and its largest is 3.71 Å². Its differences between related molecules are 38% off, and 10 of the 11 that are clearly not zero have the right sign. On those 13, BEB on G₀W₀'s levels is off by 22.7%, and misses the limits too. On 7 more (alcohols, oxides of nitrogen and C2H2), which are too few to judge, the two are off by 12.5% and 20.6%, or 16.1% and 19.5% with a rough value for SiMe4.", "The rates, and the cross sections away from the peak, aren't checked.", "On 240 measured photoelectron bands up to 20 eV, of 50 small closed-shell molecules with no metal (matched in order), G₀W₀ is off by a mean of 0.24 eV (1.6%) and at most 1.0 eV, which passes the limit of 3% that was set beforehand. On 58 measured first bands of closed shells, many with heavy atoms, G₀W₀ is off by a mean of 0.15 eV (1.3%) and at most 0.5 eV, which passes the limit of 3% that was set beforehand. Radicals' aren't checked.", "On 16 measured polarisabilities (of hydrides, halides, three metallocenes and OsO4), ωB97M-V is off by a mean of 0.31 Å³ (3.6%), which passes the limit of 6% that was set beforehand, as do its trends. It had no case like this one, so this counts as unchecked."], "vertical_ionisation_energy_eV": {"ωB97M-V": 8.98, "PBE0-D3(BJ)": 8.57, "r²SCAN-D4": 8.36, "B2GP-PLYP-D3(BJ)": 8.84, "CCSD(T)": 8.96}, "Hartree–Fock_orbitals_[binding_eV,kinetic_eV,electrons]": [[9.9, 41.8, 2, "moved to the ionisation energy"], [10.6, 36.8, 2], [11.8, 26.2, 2], [12.9, 45.6, 2], [15.7, 31.0, 2], [16.8, 35.3, 4], [27.1, 109.0, 4], [27.6, 121.4, 6], [30.0, 60.3, 4], [97.0, 89.6, 6], [144.2, 59.7, 2], [422.1, 601.9, 4]], "BEB_cross_section_Å²": {"10 eV": 0.146, "12 eV": 0.613, "15 eV": 1.74, "20 eV": 3.71, "30 eV": 6.43, "50 eV": 8.99, "70 eV": 9.64, "100 eV": 9.53, "200 eV": 7.85, "500 eV": 4.81, "1000 eV": 2.98}, "its_peak": {"eV": 79, "Å²": 9.68}, "BEB_rate_coefficient_for_Maxwellian_electrons_m³_per_s": {"kT = 2 eV": {"value": 3.2e-16, "with_the_methods'_highest_and_lowest_ionisation_energies": [3.2e-16, 4.2e-16]}, "kT = 3 eV": {"value": 2.3e-15, "with_the_methods'_highest_and_lowest_ionisation_energies": [2.3e-15, 2.8e-15]}, "kT = 5 eV": {"value": 1.4e-14, "with_the_methods'_highest_and_lowest_ionisation_energies": [1.4e-14, 1.5e-14]}, "kT = 10 eV": {"value": 6.8e-14, "with_the_methods'_highest_and_lowest_ionisation_energies": [6.8e-14, 7.1e-14]}}, "on_G₀W₀'s_levels": {"G₀W₀_levels_[binding_eV,kinetic_eV,electrons,make-up]": [[9.0, 43.3, 2, "98% N 2p"], [9.7, 37.3, 2, "85% N 2p"], [11.3, 28.9, 2, "49% H 1s, 23% N 2p"], [12.0, 47.6, 2, "74% N 2p"], [14.8, 30.2, 2, "47% N 2p, 34% In 5s"], [15.9, 36.2, 4, "64% N 2p, 33% H 1s"], [23.8, 108.9, 4, "81% In 4d"], [24.3, 119.7, 6, "98% In 4d"], [26.0, 59.3, 4, "54% N 2s, 24% H 1s"], [84.7, 89.8, 6, "100% In 4p", "DFT's"], [127.9, 60.5, 2, "99% In 4s", "DFT's"], [391.0, 601.4, 4, "100% N 1s", "DFT's"]], "BEB_cross_section_Å²": {"10 eV": 0.182, "12 eV": 0.807, "15 eV": 2.08, "20 eV": 4.28, "30 eV": 7.33, "50 eV": 10.0, "70 eV": 10.7, "100 eV": 10.5, "200 eV": 8.65, "500 eV": 5.28, "1000 eV": 3.26}, "its_peak": {"eV": 77, "Å²": 10.7}, "BEB_rate_coefficient_for_Maxwellian_electrons_m³_per_s": {"kT = 2 eV": 4e-16, "kT = 3 eV": 2.8e-15, "kT = 5 eV": 1.6e-14, "kT = 10 eV": 7.7e-14}, "agreement": "Its first level, at 8.99 eV, is within 1% of ωB97M-V's vertical ionisation energy. Its peak is 11% above that on Hartree–Fock's levels, and its rate at kT = 3 eV is 21% above theirs."}, "in_ωB97M-V": {"dipole_moment_D": 1.08, "mean_polarisability_Å³": 8.39}, "atoms_in_ωB97X-D3(BJ)_Å": "In 0.000 0.000 0.000; H -1.483 0.220 -0.801; N 0.825 1.395 1.188; H 0.514 2.352 1.193; H 1.772 1.325 1.523; N 1.013 -1.738 -0.003; H 1.967 -1.791 0.317; H 0.832 -2.454 -0.688", "run_times": ["ωB97X-D3(BJ) relaxations of a neutral species, with its vibrations, and its single points in four functionals and with spin–orbit coupling, and its ions at that structure, its Hartree–Fock orbitals and its dipole in small fields, in PySCF (8 atoms): 328 s on 4 vCPUs (AMD EPYC).", "ωB97X-D3(BJ) single points of a neutral and its cation, with the neutral's Hartree–Fock orbitals and G0W0 levels, in PySCF (8 atoms): 37 s on 4 vCPUs (AMD EPYC)."]}